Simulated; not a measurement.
{"guest": "Si", "face": "Ni(111)", "about": "Si in place of Ni, from the face inwards. That bears on whether it gathers at the face of a growing film of Ni, or is buried in it.", "method": "Plane-wave PAW DFT in VASP 6.6.1, with its usual datasets at 450 eV. rev-vdW-DF2 made the structures, from the proposals of the learned potential PET-MAD. RPBE, BEEF-vdW and r²SCAN+rVV10 are single points on those, with all lengths scaled to each one's own lattice. The face is an ideal one, in a small cell with no other defect, and energies are electronic unless they say otherwise. The slab is Ni54, 10.1 Å thick with its lowest 18 atoms held, in a cell of 0.48 nm² by 23.6 Å. Its k-mesh is 3×3 for structures and 5×5 for energies, which are extrapolated from a Gaussian smearing of 0.2 eV, and have a dipole correction. The slab is a ferromagnet in every run, and rev-vdW-DF2's nonlocal term has its form for spin. Against rev-vdW-DF2's, lengths are +1.8% in RPBE, +1.2% in BEEF-vdW, -0.6% in r²SCAN+rVV10. The guest is counted from solid Si, and the atom that it replaces from ferromagnetic solid Ni.", "search": "One Ni atom was replaced in each of 3 of its planes. At each site, PET-MAD relaxed 32 starts up to 1.5 Å off the site, and DFT the lowest one or two that stayed within 2.4 Å of it and left the other atoms on theirs. Any structure in which whole planes of the film had slid was set aside, even if lower, since these values are for the unfaulted film. The guest may be lower between the atoms, on top of the face, or where a neighbour has filled the site, none of which is sought here, and nor is any barrier.", "known_errors": ["Our check against measurements, mostly quoted ones, had only lone atoms in pure metals, with no halogen and only two on a lattice site. It added the interstitials' zero-point energies. For the deepest H's energy against the enthalpy of solution in the bulk, in 14 cases (H), rev-vdW-DF2 was off by a mean 0.11 eV (24% of their mean size), and by 21% in the changes between them, which met our mark. The first figure is 42% in RPBE, 52% in BEEF-vdW and 23% in r²SCAN+rVV10. For the face's state against the deepest, beside the enthalpy of segregation, in 15 cases (C, S, Si and H), rev-vdW-DF2 was off by a mean 0.29 eV (23% of their mean size), and by 56% in the changes between them, which missed our mark. The first figure is 25% in RPBE, 25% in BEEF-vdW and 30% in r²SCAN+rVV10. Those on a lattice site were off by 0.70 eV (50%) and 0.75 eV (79%), against measurements that we had marked beforehand as weak.", "In random samples, the differences between a case's states and tops moved by a mean 0.01 eV (1% of their mean size) and at most 0.10 eV, in 174 cases, with two more k-points each way in rev-vdW-DF2. Lone atoms' formation energies then moved by a mean 0.01 eV (1% of their mean size) and at most 0.14 eV, in 171 cases. The Bader charges' grid wasn't tested.", "Our DFT code, a second code with its own datasets, differed on the energies between states and tops by a mean 0.02 eV (1% of their mean size) and at most 0.14 eV, in 122 cases, and in r²SCAN+rVV10 by a mean 0.02 eV (1% of their mean size) and at most 0.15 eV, in 122 cases. It didn't repeat the formation energies.", "On lattice sites, a larger slab moved those differences in rev-vdW-DF2 by a mean 0.11 eV (13% of their mean size) and at most 0.53 eV, in 18 cases, and the formation energies by a mean 0.09 eV (5% of their mean size) and at most 0.59 eV, in 20 cases.", "Between the atoms, a larger slab moved those differences in rev-vdW-DF2 by a mean 0.08 eV (4% of their mean size) and at most 0.37 eV, in 9 cases, and the formation energies by a mean 0.05 eV (4% of their mean size) and at most 0.20 eV, in 9 cases.", "With three times the starts, on the same potential, 1 of 119 states and 1 of 15 tops were new or over 0.05 eV lower."], "sites": [{"site_under_the_outermost_atoms_Å": 0.0, "the_guest_lies": "in the site", "formation_energy_eV": {"rev-vdW-DF2": -1.87, "RPBE": -1.71, "BEEF-vdW": -1.68, "r²SCAN+rVV10": -1.79, "range": "0.19 eV, 11% of their mean size", "signs": "agree"}, "energy_over_that_at_4.0_Å_eV": {"rev-vdW-DF2": -0.31, "RPBE": -0.25, "BEEF-vdW": -0.21, "r²SCAN+rVV10": -0.26, "range": "0.10 eV, 39% of their mean size", "signs": "agree"}, "in_rev-vdW-DF2": {"move_off_the_site_Å": 0.04, "height_over_the_clean_face's_outermost_atoms_Å": -0.04, "nearest_neighbours_Å": {"Ni": [2.42, 2.42, 2.42, 2.45, 2.45, 2.45, 2.45, 2.45, 2.45]}, "bader_charge_e": 0.33, "largest_move_of_a_film_atom_Å": 0.02, "change_of_the_cell's_moment_μB": -2.3, "it_and_its_neighbours_Å": "Si 0.00 0.00 -0.04; Ni 0.00 -1.42 -2.00; Ni 1.23 0.71 -2.00; Ni -1.23 0.71 -2.00; Ni 2.45 0.00 0.01; Ni -1.22 2.12 0.01; Ni 1.22 2.12 0.01; Ni -1.23 -2.12 0.01; Ni 1.23 -2.12 0.01; Ni -2.45 0.00 0.01"}}, {"site_under_the_outermost_atoms_Å": 2.0, "the_guest_lies": "in the site", "formation_energy_eV": {"rev-vdW-DF2": -1.61, "RPBE": -1.51, "BEEF-vdW": -1.52, "r²SCAN+rVV10": -1.55, "range": "0.10 eV, 6% of their mean size", "signs": "agree"}, "energy_over_that_at_4.0_Å_eV": {"rev-vdW-DF2": -0.06, "RPBE": -0.06, "BEEF-vdW": -0.05, "r²SCAN+rVV10": -0.01, "range": "0.05 eV, of values near zero", "signs": "too near zero to tell"}, "in_rev-vdW-DF2": {"move_off_the_site_Å": 0.01, "height_over_the_clean_face's_outermost_atoms_Å": -1.98, "nearest_neighbours_Å": {"Ni": [2.43, 2.43, 2.43, 2.46, 2.46, 2.46, 2.46, 2.46, 2.46, 2.46, 2.46, 2.46]}, "bader_charge_e": 0.54, "largest_move_of_a_film_atom_Å": 0.02, "change_of_the_cell's_moment_μB": -2.9, "it_and_its_neighbours_Å": "Si 0.00 0.00 -1.98; Ni -1.22 -0.70 -0.01; Ni 1.22 -0.70 0.00; Ni 0.00 1.41 0.00; Ni 1.23 2.13 -1.99; Ni 1.23 -2.13 -1.99; Ni 2.46 0.00 -1.99; Ni -1.23 -2.13 -1.99; Ni -1.23 2.13 -1.99; Ni -2.46 0.00 -1.99; Ni 0.00 -1.42 -3.99; Ni 1.23 0.71 -3.99; Ni -1.23 0.71 -3.99"}}, {"site_under_the_outermost_atoms_Å": 4.0, "the_guest_lies": "in the site", "formation_energy_eV": {"rev-vdW-DF2": -1.55, "RPBE": -1.46, "BEEF-vdW": -1.47, "r²SCAN+rVV10": -1.54, "range": "0.09 eV, 6% of their mean size", "signs": "agree"}, "in_rev-vdW-DF2": {"move_off_the_site_Å": 0.01, "height_over_the_clean_face's_outermost_atoms_Å": -4.0, "nearest_neighbours_Å": {"Ni": [2.46, 2.46, 2.46, 2.46, 2.46, 2.46, 2.46, 2.46, 2.46, 2.46, 2.46, 2.46]}, "bader_charge_e": 0.47, "largest_move_of_a_film_atom_Å": 0.02, "change_of_the_cell's_moment_μB": -2.6, "it_and_its_neighbours_Å": "Si 0.00 0.00 -4.00; Ni 1.23 -0.71 -2.00; Ni 2.46 0.00 -4.00; Ni 0.00 1.42 -2.00; Ni 1.23 2.13 -4.00; Ni -1.23 -0.71 -2.00; Ni 1.23 -2.13 -4.00; Ni -1.23 2.13 -4.00; Ni -1.23 -2.13 -4.00; Ni -2.46 0.00 -4.00; Ni 0.00 -1.42 -6.02; Ni 1.23 0.71 -6.02; Ni -1.23 0.71 -6.02"}}], "run_times": ["rev-vdW-DF2 single points on a crystal at several volumes in VASP, 2 runs (1 to 2 atoms): 356 to 395 s each on 16 vCPUs (AMD EPYC).", "RPBE single points on a crystal at several volumes in VASP, 2 runs (1 to 2 atoms): 23 to 41 s each on 16 vCPUs (AMD EPYC).", "BEEF-vdW single points on a crystal at several volumes in VASP, 2 runs (1 to 2 atoms): 380 to 395 s each on 16 vCPUs (AMD EPYC).", "r²SCAN+rVV10 single points on a crystal at several volumes in VASP, 2 runs (1 to 2 atoms): 106 to 367 s each on 16 vCPUs (AMD EPYC).", "a search with the learned potential PET-MAD, 4 runs (54 atoms): 38 to 63 s each on 16 vCPUs (AMD EPYC).", "rev-vdW-DF2 relaxation of a slab in VASP, with the learned potential PET-MAD choosing the steps, 5 runs (54 atoms): 1,418 to 2,107 s each on 16 vCPUs (AMD EPYC, Intel Xeon).", "rev-vdW-DF2 single point on a slab in VASP, with Bader's charges by critic2, 4 runs (54 atoms): 1,204 to 4,289 s each on 16 vCPUs (AMD EPYC, Intel Xeon).", "RPBE, BEEF-vdW and r²SCAN+rVV10 single points on a slab in VASP, 4 runs (54 atoms): 4,704 to 14,018 s each on 16 vCPUs (AMD EPYC)."]}